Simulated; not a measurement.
{"formula": "CsYMnCl6", "space_group": "P312", "property": "orbital make-up of the electronic states", "method": {"name": "r²SCAN+U+rVV10 (U = 1.7 eV on Mn), with Löwdin's projections of the states", "program": "our DFT code", "known_error": "In our tests on eleven compounds of Cr to Ni, VASP's U, which acts on other orbitals than our DFT code's, gave the d states 1 to 9 points more of the valence edge, in one made the lowest empty state another band's, and moved the d states' centre up by up to 0.4 eV and the anion's p down by up to 0.6 in the five where those were compared, while another choice of orbitals often changes a share by 10 to 60% of itself."}, "notes": ["Our DFT code projects the states on free atoms' orbitals, made orthogonal by Löwdin's method, and our own script averages over energy, so counts and shares are approximate.", "A shell's centre is the mean energy of the middle 80% of its filled states, over all its element's atoms, and its marks are the means around their 10% and 90% points. Its count includes its share of the bonds, so a formally empty shell has one too.", "Energies are from the valence-band top, and states are counted down to −12 eV, or −17 for Cs 5p, Y 4d and Cl 3p. A shell may have gaps between its marks, so its centre is a mean and needn't be a level. Weight in a distant band can pull a mark far out, and the centre too.", "The U lowers the filled states of the shell that it acts on and raises the empty ones, so these figures depend on its size.", "The shares of the highest filled and the lowest empty state are means over any states that are degenerate with them. Those within 0.3 eV can differ, since a flatter band nearby can outweigh that state.", "The rest of the states lies in shells that aren't named, such as most elements' outer s, or in no orbital, as between the atoms. Most metals' empty p shells aren't projected on, so their neighbours' counts and shares take in part of that weight.", "The empty d shell of Cs isn't projected on, so the other atoms' shares take in part of that weight.", "The d shell of Y is wide enough to take in part of the neighbours' states, so its weight in the filled states can be too high.", "These states are calculated without spin–orbit coupling, which would split Cs 5p.", "The remaining notes are on the crystal's structure and ground state.", "In our tests on five chlorides and bromides, the gap in r²SCAN with a U was up to 1.5 eV too narrow.", "r²SCAN+U+rVV10 can choose the wrong magnetic order, or give one to a crystal that really has none."], "caution": "The crystal's structure or ground state is in some doubt; see the notes after the results.", "values": {"filled_shells": {"Cs 5p": {"electrons_per_atom": 6.0, "centre_eV": -6.51, "lower_mark_eV": -6.5, "upper_mark_eV": -6.2}, "Y 4d": {"electrons_per_atom": 1.6, "centre_eV": null, "lower_mark_eV": null, "upper_mark_eV": -1.6}, "Mn 3d": {"electrons_per_atom": 5.2, "centre_eV": -2.53, "lower_mark_eV": -3.6, "upper_mark_eV": -0.4}, "Cl 3p": {"electrons_per_atom": 5.6, "centre_eV": -2.0, "lower_mark_eV": -3.3, "upper_mark_eV": -1.1}}, "shares_within_0.3_eV_of_the_valence_band_top_percent": {"Cl 3p": 62, "Mn 3d": 35, "Y 4d": 1, "the rest": 2}, "shares_within_0.3_eV_of_the_conduction_band_bottom_percent": {"Y 4d": 53, "Mn 3d": 30, "Cl 3p": 6, "the rest": 11}, "shares_of_the_highest_filled_state_percent": {"Cl 3p": 64, "Mn 3d": 34, "the rest": 2}, "shares_of_the_lowest_empty_state_percent": {"Y 4d": 50, "Mn 3d": 35, "Cl 3p": 6, "the rest": 9}, "other_spins_edge_below_the_valence_band_top_eV": 1.06, "other_spins_edge_above_the_conduction_band_bottom_eV": 0.05, "top_and_bottom_have_opposite_spins": true}, "structure": {"cell": {"a": 6.733, "c": 7.634}, "sites": [["Cs", "1a", 0, 0, 0], ["Y", "1d", "1/3", "2/3", 0.5], ["Mn", "1f", "2/3", "1/3", 0.5], ["Cl", "6l", 0.3792, 0.0103, 0.3045]], "relaxed_in": "r²SCAN+U+rVV10 (U = 1.7 eV on Mn)", "starting_structure": "a calculated one from the Alexandria database"}, "ground_state": {"method": "r²SCAN+U+rVV10", "program": "our DFT code", "energy_above_hull_meV_per_atom": 42, "magnetic_order": "ferromagnetic", "kind_of_order_is_decided_in_this_method": false}, "notes_on_the_results": {"notes": ["Part of Y 4d lies far down, among the s bands, which pull its lower mark down to −14.2 eV, and can pull its centre too, which comes out at −4.12 eV, so neither is given as a value.", "The highest energy at which Cs 5p holds most of the states is −6.44 eV, and the next band begins 2.50 eV above that.", "The remaining notes are on the crystal's structure and ground state.", "The magnetic order is undecided, since the lowest states are too close to rank with confidence.", "The gap depends on the order: in r²SCAN+U+rVV10 and on the same k-points, another state, with opposed spins and no net moment, has a gap that is 0.07 eV wider."]}, "run_times": {"this_property": ["Our DFT code, r²SCAN+U+rVV10 single point with density of states (9 atoms, 100 k-points, 800-point k-mesh for the density of states, spin-polarised): 81 s on 16 vCPUs (Intel Xeon)."]}}